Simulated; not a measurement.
{"formula": "Sr3Nb2VO9", "space_group": "P-3m1", "property": "relaxed structure and formation energy", "method": {"name": "r²SCAN+U (U = 1 eV on V)", "program": "dft", "known_error": "On oxides and halides with a U in our tests, it missed measured formation enthalpies by 0.03 eV per atom and volumes by 1% on average. Its competing phases and elements may have used any of our builds. Put on one zero, their energies agreed within 0.13 meV per atom in nine of ten, but about one magnetic run in fifty ended in another state."}, "notes": ["A learned potential took the relaxation's first steps, and DFT finished it. No distortion of lower symmetry was looked for, except any that an order of spins or orbitals brings, so the crystal may be unstable against one.", "The hull is built from a list of measured and predicted phases of these elements, in the same method. Most of those were relaxed by a learned potential and then loosely by DFT, which in a few left the potential's cell as it was.", "The energies of the metals with a U, and of O₂, F₂ and Cl₂, each have a shift that is fitted to measured formation enthalpies.", "A label such as Sr1 counts that element's sites, in the structure's order.", "The formation energy is relative to fcc Sr (ferromagnetic in r²SCAN, unlike the real metal; the moments lower that metal by about 8 meV per Sr atom), bcc Nb, V's fitted energy and O₂'s fitted energy.", "Our list of phases has no other structure of this formula, so none was compared.", "Its gap is called direct or indirect in the zone of the magnetic cell, which is twice as large as the crystal's primitive cell and folds its bands.", "In our tests on oxides, the gap in r²SCAN with a U missed measured ones by 0.5 eV on average, and was about as often too wide as too narrow.", "r²SCAN+U can choose the wrong magnetic order, or give one to a crystal that really has none."], "caution": "Some of these results are doubtful; see the notes after them.", "values": {"formation_energy_eV_per_atom": -3.202, "energy_above_hull_meV_per_atom": 0, "band_gap_eV": 0.53, "gap_is_direct": false, "least_direct_gap_eV": 0.78, "density_g_per_cm3": 5.55, "volume_Å3_per_atom": 12.84, "magnetic_order": "antiferromagnetic", "kind_of_order_is_decided_in_this_method": true, "net_moment_μB_per_formula_unit": 0.0, "dimensions_of_bonding": 3, "is_polar": false, "nearest_neighbours_Å": {"Nb–O": 1.93, "V–O": 2.03, "Sr–O": 2.82}, "neighbours": {"Sr1": "12 O (6 at 2.82 and 6 at 2.83 Å) [SrO₁₂ cuboctahedron]", "Sr2": "12 O (9 at 2.83 and 3 at 2.84 Å) [SrO₁₂ cuboctahedron]", "Nb": "6 O (3 at 1.93 and 3 at 2.05 Å) [NbO₆ octahedron]", "V": "6 O at 2.03 Å [VO₆ octahedron]", "O1": "2 Nb at 2.05 Å (180° apart) and 4 Sr (2 at 2.83 and 2 at 2.84 Å)", "O2": "1 Nb at 1.93 Å, 1 V at 2.03 Å (Nb–O–V 178°) and 4 Sr (1 at 2.82 and 3 at 2.83 Å)"}, "shortest_distances_of_other_pairs_Å": {"Sr–Nb": 3.38, "Sr–V": 3.46, "Nb–V": 3.96, "Sr–Sr": 3.99}, "lowest_mixture_of_other_formulas": [{"formula": "Sr2NbVO6", "space_group": "P2_1/c", "share_of_atoms": 0.667, "formation_energy_eV_per_atom": -3.176, "structure_is_from": "Alexandria"}, {"formula": "SrNbO3", "space_group": "Pnma", "share_of_atoms": 0.333, "formation_energy_eV_per_atom": -3.184, "structure_is_from": "the Materials Project"}], "energy_above_that_mixture_meV_per_atom": -24}, "structure": {"cell": {"a": 5.658, "c": 6.946}, "sites": [["Sr", "1a", 0, 0, 0], ["Sr", "2d", "1/3", "2/3", 0.3351], ["Nb", "2d", "1/3", "2/3", 0.8219], ["V", "1b", 0, 0, 0.5], ["O", "3e", 0.5, 0, 0], ["O", "6i", 0.1685, 0.8315, 0.6701]], "relaxed_in": "r²SCAN+U (U = 1 eV on V)", "before_relaxation": {"source": "a calculated one from the Alexandria database", "space_group": "P-3m1", "cell": {"a": 5.747, "c": 7.061}, "sites": [["Sr", "1a", 0, 0, 0], ["Sr", "2d", "1/3", "2/3", 0.3332], ["Nb", "2d", "1/3", "2/3", 0.8219], ["V", "1b", 0, 0, 0.5], ["O", "3e", 0.5, 0, 0], ["O", "6i", 0.1687, 0.8313, 0.6714]]}}, "notes_on_the_results": {"notes": ["Through its 12 O, Sr1 shares faces with 6 Sr, 6 Nb and 2 V, and corners with 12 Sr. Through its 12 O, Sr2 shares faces with 6 Sr, 5 Nb and 3 V, and corners with 12 Sr. Through its 6 O, Nb shares faces with 8 Sr, and corners with 3 Nb (Nb–O–Nb 180°) and 3 V. Through its 6 O, V shares faces with 8 Sr, and corners with 6 Nb.", "A non-collinear magnetic order, of which none was calculated, is likely to be lower.", "Occupations of the d shells' natural orbitals, out of 1 for each spin, with U = 1 eV on V: V, majority 0.89, 0.85 × 2, 0.20, 0.19 and minority 0.17 × 2, 0.07 × 2, 0.06."]}, "run_times": {"relaxation_and_ground_state": ["The learned potential PET-OMat, first guess at the structure, which DFT may not use (15 atoms): 9 s on 4 vCPUs (Intel Xeon).", "r²SCAN+U single point, 7 runs: from 7 s (15 atoms, 72 k-points, light settings) to 31 s (15 atoms, 4×4×4 k-mesh, spin-polarised) on 4 vCPUs (AMD EPYC), summing to 2.3 min.", "r²SCAN+U single point, 5 runs (spin-polarised): from 10 s (15 atoms, 243 k-points) to 42 s (30 atoms, 96 k-points) on 16 vCPUs (AMD EPYC), summing to 99 s.", "r²SCAN+U search for the lowest filling of the orbitals (15 atoms, 18 k-points, spin-polarised, light settings): 11 s on 4 vCPUs (AMD EPYC).", "r²SCAN+U relaxation, 6 runs: from 11 s (15 atoms, 5×5×5 k-mesh, 7 steps) to 39 s (30 atoms, 45 k-points, spin-polarised, 5 steps) on 16 vCPUs, summing to 2.4 min.", "r²SCAN+U single point with band energies, 2 runs (30 atoms, 96 k-points, spin-polarised): 36 s (bands at 46 k-points) and 81 s (bands at 117 k-points) on 16 vCPUs (AMD EPYC).", "Together these used 1.8 vCPU-hours."]}}